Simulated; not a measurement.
{"property": "adsorption energy", "adsorbate": "aniline", "adsorbate_name": "aniline", "adsorbate_formula": "C6H7N", "surface": "bare Al(111)", "series": ["Adsorption of aniline on the close-packed faces of bare metals, changing the metal"], "definition": "The energy of the slab with one adsorbate, less those of the relaxed clean slab and the free adsorbate, so that a negative one means binding. It has no zero-point, thermal or spin–orbit term.", "method": "Plane-wave PAW DFT, with a dipole correction and Gaussian smearing of 0.2 eV, extrapolated to none. r²SCAN+rVV10 relaxed the slabs at a cutoff of 570 eV with a shifted 2×2 mesh, and their energies are single points with a Γ-centred 3×3 mesh. rev-vdW-DF2 and vdW-DF2 each relaxed the lowest structure and its references again, with no search of its own (so a looser form may be lower in it) and with the slab scaled to its own lattice, at 510 eV (570 for vdW-DF2). The free adsorbate is in a box, at Γ with 0.01 eV of smearing, relaxed from a conformer that the learned potential OrbMol chose. The DFT code's cutoffs are the middle of a smooth edge, and its single points have its search for lower electronic states. The slab's runs have no spin.", "slab": "The slab was cut from the bulk crystal, with 4 atomic layers. The lowest 2 are held at the bulk's places. Its cell has 64 Al, and one adsorbate on one side, which is 0.91 per nm².", "search": "The learned potential PET-MAD with D3 and another learned potential proposed poses from 240 starts and 56 further moves. DFT took a few steps in 10 trials, and went on to relax 4. The search was for the whole molecule, and didn't look for its reactions, whose products may lie much lower. Starts were put in contact, so a barrier may lie between the gas and a structure here.", "known_errors": "Against 16 measured energies of NH₃ and small organic molecules on Cu, Ag, Au and Pt, r²SCAN+rVV10 failed our check. It missed them by 0.22 eV on average (31% of their mean), always binding too strongly, and changes between like cases by 0.22 eV (42%). The other methods' errors in the energies were 11% in rev-vdW-DF2, 34% in vdW-DF2 and 55% in RPBE (4 cases). Against the RPA on its own structures, on Cu, Ru, Mo and TiN, r²SCAN+rVV10 bound molecules more strongly by 0.42 eV on average (44%, in 38 cases), and atoms and radicals by 0.45 eV (12%, in 17). rev-vdW-DF2 did so by 21% and 13%. In 70 random cases, two searches that were at least as thorough as this one differed by over 0.05 eV in five (by up to 1.2 eV, or about 50%), and in a sixth only one of them found a minimum with the molecule whole. So a lower structure is missed in a few per cent or more. In 25 cases, 1.3 to 2 times the area moved the energy by 0.02 eV on average (1%), and 0.19 at most. On ten metallic faces two more held layers moved CO's and O's energies by 0.06 eV on average (2%), and by 0.13 at most.", "adsorption_energy_eV": {"r²SCAN+rVV10": -0.91, "rev-vdW-DF2": -0.89, "vdW-DF2": -0.61}, "agreement": "The 3 functionals agree on the sign. They span 0.30 eV, or 33% of r²SCAN+rVV10's value.", "log10_of_the_desorption_rate_per_s": {"about": "Only an estimate, which takes the binding energy for the barrier. Its prefactor of 1e16 per second is assumed, and could be off by two or three powers of ten. Each 0.1 eV of error in the energy is about another, and r²SCAN+rVV10 mostly binds too strongly, so the true rate is probably higher, and may lie outside the range. A reaction may come first.", "150 °C": {"r²SCAN+rVV10": 5, "range_over_the_functionals": [5, 9]}, "300 °C": {"r²SCAN+rVV10": 8, "range_over_the_functionals": [8, 11]}}, "in_r²SCAN+rVV10": {"geometry": {"about": "A bond here is a distance within 0.4 Å of the sum of two covalent radii, or 0.3 Å with H.", "binding": "Its N is bonded to 1 Al of the surface.", "bonds_to_the_surface": {"adsorbate N (which had bonds to 1 C and 2 H) to surface Al": {"ang": [2.2], "bond_index_ICOBI": [0.35]}}, "height_of_its_lowest_N_over_the_outermost_Al_ang": 2.4, "its_most_changed_bonds_free_and_adsorbed_ang": {"C–N": [[1.39, 1.432]], "N–H": [[1.007, 1.017], [1.007, 1.017]]}, "angles_free_and_adsorbed_deg": {"at its bonded N": [[112.3, 115.4, 115.4], [108.1, 112.2, 112.2]]}, "largest_move_in_the_slab_but_for_H_ang": {"Al": 0.2}, "shortest_distance_to_its_periodic_images_ang": 6.17}, "parts_of_the_energy_eV": {"straining_the_slab": 0.07, "straining_the_adsorbate": 0.04, "between_its_periodic_images_without_the_slab": 0.0, "joining_the_two_in_those_shapes": -1.02}, "rVV10's_term_within_the_whole_eV": -0.38, "bader_charges_e": {"warning": "Some basins in these runs were ill defined or lay off the nuclei, so these charges are less sure than usual.", "net_on_the_adsorbate's_atoms": -0.1, "at_its_closest_bonds_before_and_after": {"adsorbate N (which had bonds to 1 C and 2 H)": [-1.15, -1.28], "surface Al": [0.01, 0.51]}}, "dipole_of_the_free_adsorbate_debye": 1.7, "work_function_clean_and_covered_eV": [4.17, 3.3], "other_relaxed_structures": [{"binding": "No atom of it is within bonding distance of the surface, and it has no ordinary hydrogen bond.", "energy_from_the_same_zero_eV": -0.72}], "structure": {"about": "In Å, from the slab's nearest atom, with z along the outward normal.", "cell_ang": [[11.281, 0.0, 0.0], [-5.641, 9.77, 0.0], [0.0, 0.0, 28.0]], "adsorbate": ["N -0.03 0.01 2.20", "C -1.17 0.63 2.79", "C -1.18 2.00 3.02", "C -2.35 2.61 3.47", "C -3.50 1.86 3.68", "C -3.48 0.49 3.46", "C -2.32 -0.13 3.01", "H 0.84 0.49 2.45", "H 0.06 -0.97 2.45", "H -0.29 2.58 2.84", "H -2.35 3.68 3.63", "H -4.41 2.35 4.01", "H -4.37 -0.10 3.62", "H -2.31 -1.20 2.83"], "nearest_atoms_of_the_slab": ["Al 0.00 0.00 0.00", "Al 1.42 -2.45 -0.19", "Al -1.40 2.45 -0.29", "Al -2.83 -0.01 -0.29", "Al 2.83 0.00 -0.19", "Al 1.42 2.45 -0.24", "Al -1.41 -2.45 -0.25", "Al -4.23 -2.45 -0.23", "Al 0.00 4.89 -0.23", "Al -4.23 2.44 -0.21"]}}, "as_the_other_functionals_relaxed_it": {"rev-vdW-DF2": {"lattice_longer_by_percent": 1.3, "bond_from_its_N_to_Al_ang": 2.22}, "vdW-DF2": {"lattice_longer_by_percent": 2.6, "binding": "Its N is near enough to the surface's Al for a long or partial bond.", "distance_from_its_N_to_Al_ang": 2.35}}, "orbital_levels_from_the_vacuum_eV": {"about": "An empty level within 1.2 eV of the vacuum is left out.", "r²SCAN+rVV10": {"free_adsorbate": {"highest_filled": -5.13}}}, "runs_below": "They are those on the slab with its adsorbate, and any that ran out of memory. The references' had like inputs, and are left out with their warnings. The first steps were stopped after six on purpose, which the DFT code can call a failure.", "run_times": ["relaxations with a learned potential, and not DFT (78 atoms): 8 s on one shared H100.", "search for poses with the learned potential PET-MAD-S 1.6.0 and D3 (78 atoms): 1,872 s on 16 vCPUs (AMD EPYC).", "r²SCAN+rVV10 first steps from several poses in the DFT code, 3 runs (78 atoms): 201 to 392 s each on 8 vCPUs (AMD EPYC).", "r²SCAN+rVV10 relaxation, 4 runs (78 atoms): 243 to 431 s each on 8 vCPUs (AMD EPYC).", "r²SCAN+rVV10 single point, 2 runs (78 atoms): 75 to 250 s each on 8 vCPUs (AMD EPYC, Intel Xeon).", "rev-vdW-DF2 relaxation (78 atoms): 334 s on 8 vCPUs (AMD EPYC).", "rev-vdW-DF2 single point (78 atoms): 40 s on 8 vCPUs (AMD EPYC).", "vdW-DF2 relaxation (78 atoms): 413 s on 8 vCPUs (AMD EPYC).", "vdW-DF2 single point (78 atoms): 60 s on 8 vCPUs (AMD EPYC)."]}